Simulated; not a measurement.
{"formula": "Co2Ge3S3", "space_group": "R-3", "property": "large polarons", "method": {"name": "r²SCAN, by Fröhlich's model and Feynman's solution of it, from the band masses, the Born charges and the vibrations at Γ", "program": "dft", "known_error": "In our tests on six simple semiconductors and halides, the electrons' coupling lay within 20% of the value that follows from measurements in five (listed by Devreese, arXiv:cond-mat/0004497) and was half of it in CuCl (whose measured phonon we took from memory), and holes, edges of d or f bands and compounds of Pb, Bi or Po weren't tested."}, "notes": ["Masses are in electron masses, at the polar phonons' energy from each band edge, and α is the Fröhlich coupling. The model leaves out short-range forces, which can trap a carrier whatever its α.", "Here k is in the reciprocal vectors of the cell that is given."], "caution": "Some of these results are doubtful; see the notes after them.", "structure": {"cell": {"a": 11.304, "c": 13.877}, "sites": [["Co", "6c", 0, 0, 0.2447], ["Co", "18f", 0.0004, 0.4981, 0.7563], ["Ge", "18f", 0.0109, 0.8376, 0.3396], ["Ge", "18f", 0.0602, 0.4557, 0.6057], ["S", "18f", 0.0189, 0.8381, 0.8345], ["S", "18f", 0.0538, 0.4529, 0.1002]], "relaxed_in": "r²SCAN", "starting_structure": "a calculated one from the Materials Project"}, "values": {"electron_frohlich_coupling": 0.434, "electron_polaron_binding_meV": 14, "electron_polaron_mass_m_e": 1.5, "hole_frohlich_coupling": 0.194, "hole_polaron_binding_meV": 6.4, "hole_polaron_mass_m_e": 0.28, "mean_longitudinal_polar_phonon_meV": 33}, "ground_state": {"method": "r²SCAN", "program": "dft", "energy_above_hull_meV_per_atom": 0, "magnetic_order": "none"}, "notes_on_the_results": {"notes": ["ε∞ is 15.75 and ε₀ is 22.0, and 1/ε∞ − 1/ε₀, as a mean over directions, is 0.0180. The longitudinal polar modes that screen most lie between 23 and 44 meV.", "Electrons, at a point near k = (0.22, 0.15, 0.51): the conductivity mass is 1.4, and α uses ⟨√m⟩² = 1.4. Summed over the polar modes, α is 0.43, and with a mean phonon of 33 meV the length √(ħ/2mω) is 9.2 Å. The polaron is bound by 14.3 meV, and its mass is 1.5.", "Holes, at Γ: the conductivity mass is 0.27, and α uses ⟨√m⟩² = 0.27. Summed over the polar modes, α is 0.19, and with a mean phonon of 33 meV the length √(ħ/2mω) is 20.6 Å. The polaron is bound by 6.4 meV, and its mass is 0.28.", "With so narrow a calculated gap, ε∞ and a light band's mass can be far off, and the polarons' values with them.", "The remaining notes are on the crystal's structure and ground state.", "At its size, the gap in r²SCAN is typically 20 to 40% too narrow, by our tests, and can be under half the real one."]}, "run_times": {"this_property": ["r²SCAN DFPT Γ-point phonons, permittivity and Born charges with their ground state (32 atoms, 54 k-points, further k-points of its own for the field's response): 10 s on one H100 GPU.", "r²SCAN single point with band energies, 3 runs (32 atoms, 54 k-points): from 14 s (bands at 4 k-points) to 75 s (bands at 393 k-points) on 16 vCPUs (Intel Xeon), summing to 2.4 min.", "Together these used 39 vCPU-minutes and 10 s of an H100."]}}